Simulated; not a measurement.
{"formula": "TaMn2", "space_group": "P6_3/mmc", "property": "magnetic order and moments", "units": {"net spin moment": "μB per formula unit", "spin moment of Ta": "μB", "spin moment of Mn": "μB"}, "notes": ["An atom's calculated moment is the spin within a sphere whose radius is about 0.4 of its shortest bond. That isn't what is measured: in an ionic crystal it leaves out part of the ion's spin, a tenth in one test. So no difference from a measured moment is worked out.", "A ground state's magnetic order is among collinear orders.", "A ground state's net spin moment is of the spins alone.", "A ground state's spin moment of Ta is of the spin within an atomic sphere.", "A ground state's spin moment of Mn is of the spin within an atomic sphere.", "A hybrid's magnetic order is among a few collinear orders from r²SCAN's search.", "The starting structure is a calculated one from the Materials Project, with 12 atoms in the primitive cell.", "Each ground state has the lowest of a few collinear magnetic orders, which needn't be the real crystal's.", "A method without structure_from relaxed the crystal itself. Its time sums all of its runs on this crystal, with any search of magnetic orders. A method with structure_from starts from that ground state, whose runs its time leaves out, and so does one with relaxed_again_from, which then relaxes the crystal by its own method. Runs on elements and free atoms, which many crystals share, are mostly left out too. Machines differ, so like runs' times can differ severalfold. K-points are counted before symmetry."], "caution": "Some of these results are doubtful; see the notes after them.", "calculated": {"the local density approximation": [{"method": "LDA", "program": "our DFT code", "values": {"magnetic order": "none", "net spin moment": 0.0, "spin moment of Ta": 0.0, "spin moment of Mn": 0.0}, "vCPU_hours": 2.2, "longest_run": "Our DFT code, LDA single point (24 atoms, 120 k-points, spin-polarised, light settings): 74 s on 16 vCPUs (Intel Xeon)"}], "GGAs": [{"method": "AM05", "program": "VASP 6.6.1", "values": {"magnetic order": "none", "net spin moment": 0.0, "spin moment of Ta": 0.0, "spin moment of Mn": 0.0}}, {"method": "BLYP", "program": "our DFT code", "qualified_as": {"net spin moment": "in its own antiferromagnetic order"}, "values": {"magnetic order": "antiferromagnetic", "net spin moment": 0.0, "spin moment of Ta": 0.03, "spin moment of Mn": 1.06}, "vCPU_hours": 10, "longest_run": "Our DFT code, BLYP single point (12 atoms, 320 k-points, spin-polarised, light settings): 11 min on 4 vCPUs (Intel Xeon)"}, {"method": "PBE", "program": "VASP 6.6.1", "qualified_as": {"net spin moment": "in its own antiferromagnetic order"}, "values": {"magnetic order": "antiferromagnetic", "net spin moment": 0.0, "spin moment of Ta": 0.03, "spin moment of Mn": 0.99}}, {"method": "PBE", "program": "our DFT code", "qualified_as": {"net spin moment": "in its own antiferromagnetic order"}, "values": {"magnetic order": "antiferromagnetic", "net spin moment": 0.0, "spin moment of Ta": 0.03, "spin moment of Mn": 0.99}, "vCPU_hours": 17, "longest_run": "Our DFT code, PBE single point (12 atoms, 320 k-points, spin-polarised, light settings): 8.0 min on 16 vCPUs (Intel Xeon)"}, {"method": "PBEsol", "program": "our DFT code", "qualified_as": {"magnetic order": "undecided", "net spin moment": "in its own antiferromagnetic order"}, "values": {"magnetic order": "antiferromagnetic", "net spin moment": 0.0, "spin moment of Ta": 0.01, "spin moment of Mn": 0.63}, "vCPU_hours": 4.8, "longest_run": "Our DFT code, PBEsol single point (12 atoms, 320 k-points, spin-polarised, light settings): 2.4 min on 4 vCPUs (Intel Xeon)"}, {"method": "PBEsol", "program": "VASP 6.6.1", "qualified_as": {"magnetic order": "undecided", "net spin moment": "in its own antiferromagnetic order"}, "values": {"magnetic order": "antiferromagnetic", "net spin moment": 0.0, "spin moment of Ta": 0.01, "spin moment of Mn": 0.62}}, {"method": "revPBE", "program": "our DFT code", "qualified_as": {"net spin moment": "in its own antiferromagnetic order"}, "values": {"magnetic order": "antiferromagnetic", "net spin moment": 0.0, "spin moment of Ta": 0.04, "spin moment of Mn": 1.08}, "vCPU_hours": 13, "longest_run": "Our DFT code, revPBE single point (12 atoms, 320 k-points, spin-polarised, light settings): 12 min on 4 vCPUs (Intel Xeon)"}, {"method": "RPBE", "program": "our DFT code", "qualified_as": {"net spin moment": "in its own antiferromagnetic order"}, "caution": "Some of these results are doubtful; see the notes after them.", "values": {"magnetic order": "antiferromagnetic", "net spin moment": 0.0, "spin moment of Ta": 0.05, "spin moment of Mn": 1.14}, "vCPU_hours": 13, "longest_run": "Our DFT code, RPBE single point, with its SCF unconverged (12 atoms, 320 k-points, spin-polarised, light settings): 9.2 min on 4 vCPUs (Intel Xeon)"}], "GGAs with dispersion forces": [{"method": "BEEF-vdW", "program": "VASP 6.6.1", "qualified_as": {"net spin moment": "in its own antiferromagnetic order"}, "values": {"magnetic order": "antiferromagnetic", "net spin moment": 0.0, "spin moment of Ta": 0.06, "spin moment of Mn": 1.24}}, {"method": "optB86b-vdW", "program": "VASP 6.6.1", "qualified_as": {"magnetic order": "undecided", "net spin moment": "in its own antiferromagnetic order"}, "values": {"magnetic order": "antiferromagnetic", "net spin moment": 0.0, "spin moment of Ta": 0.01, "spin moment of Mn": 0.83}}, {"method": "optB88-vdW", "program": "VASP 6.6.1", "qualified_as": {"net spin moment": "in its own antiferromagnetic order"}, "values": {"magnetic order": "antiferromagnetic", "net spin moment": 0.0, "spin moment of Ta": 0.02, "spin moment of Mn": 0.91}}, {"method": "PBE+D3", "program": "our DFT code", "qualified_as": {"net spin moment": "in its own antiferromagnetic order"}, "values": {"magnetic order": "antiferromagnetic", "net spin moment": 0.0, "spin moment of Ta": 0.02, "spin moment of Mn": 0.86}, "vCPU_hours": 19, "longest_run": "Our DFT code, PBE+D3 single point (12 atoms, 320 k-points, spin-polarised, light settings): 10 min on 16 vCPUs (Intel Xeon)"}, {"method": "rev-vdW-DF2", "program": "VASP 6.6.1", "qualified_as": {"magnetic order": "undecided", "net spin moment": "in its own antiferromagnetic order"}, "values": {"magnetic order": "antiferromagnetic", "net spin moment": 0.0, "spin moment of Ta": 0.01, "spin moment of Mn": 0.8}}, {"method": "revPBE+D3", "program": "our DFT code", "qualified_as": {"net spin moment": "in its own antiferromagnetic order"}, "values": {"magnetic order": "antiferromagnetic", "net spin moment": 0.0, "spin moment of Ta": 0.02, "spin moment of Mn": 0.91}, "vCPU_hours": 17, "longest_run": "Our DFT code, revPBE+D3 single point (12 atoms, 320 k-points, spin-polarised, light settings): 6.9 min on 4 vCPUs (Intel Xeon)"}, {"method": "rVV10", "program": "VASP 6.6.1", "qualified_as": {"net spin moment": "in its own antiferromagnetic order"}, "values": {"magnetic order": "antiferromagnetic", "net spin moment": 0.0, "spin moment of Ta": 0.02, "spin moment of Mn": 0.91}}, {"method": "vdW-DF-cx", "program": "VASP 6.6.1", "qualified_as": {"magnetic order": "undecided", "net spin moment": "in its own antiferromagnetic order"}, "values": {"magnetic order": "antiferromagnetic", "net spin moment": 0.0, "spin moment of Ta": 0.01, "spin moment of Mn": 0.74}}, {"method": "vdW-DF2", "program": "VASP 6.6.1", "qualified_as": {"net spin moment": "in its own antiferromagnetic order"}, "values": {"magnetic order": "antiferromagnetic", "net spin moment": 0.0, "spin moment of Ta": 0.03, "spin moment of Mn": 1.08}}, {"method": "vdW-DF3-opt2", "program": "VASP 6.6.1", "qualified_as": {"magnetic order": "undecided", "net spin moment": "in its own antiferromagnetic order"}, "values": {"magnetic order": "antiferromagnetic", "net spin moment": 0.0, "spin moment of Ta": 0.01, "spin moment of Mn": 0.77}}], "meta-GGAs": [{"method": "OFR2", "program": "VASP 6.6.1", "qualified_as": {"net spin moment": "in its own antiferromagnetic order"}, "caution": "Some of these results are doubtful; see the notes after them.", "values": {"magnetic order": "antiferromagnetic", "net spin moment": 0.0, "spin moment of Ta": 0.05, "spin moment of Mn": 1.19}}, {"method": "revTPSS", "program": "VASP 6.6.1", "qualified_as": {"net spin moment": "in its own antiferromagnetic order"}, "caution": "Some of these results are doubtful; see the notes after them.", "values": {"magnetic order": "antiferromagnetic", "net spin moment": 0.0, "spin moment of Ta": 0.03, "spin moment of Mn": 1.08}}, {"method": "r²SCAN", "program": "our DFT code", "qualified_as": {"net spin moment": "in its own antiferromagnetic order"}, "notes": ["In our tests r²SCAN made most magnetic metals' net moments too large, a few by over half. A weak moment can be several times too large, and even a large one may not be real."], "caution": "Some of these results are doubtful; see the notes after them.", "values": {"magnetic order": "antiferromagnetic", "net spin moment": 0.0, "spin moment of Ta": 0.01, "spin moment of Mn": 2.76}, "vCPU_hours": 5.5, "longest_run": "Our DFT code, r²SCAN single point (12 atoms, 245 k-points, spin-polarised, light settings): 1.8 min on 16 vCPUs (Intel Xeon)"}, {"method": "r²SCAN", "program": "VASP 6.6.1", "qualified_as": {"net spin moment": "in its own antiferromagnetic order"}, "notes": ["In our tests r²SCAN made most magnetic metals' net moments too large, a few by over half. A weak moment can be several times too large, and even a large one may not be real."], "caution": "Some of these results are doubtful; see the notes after them.", "values": {"magnetic order": "antiferromagnetic", "net spin moment": 0.0, "spin moment of Ta": 0.01, "spin moment of Mn": 2.76}}, {"method": "r²SCAN+D3", "program": "our DFT code", "qualified_as": {"net spin moment": "in its own antiferromagnetic order"}, "notes": ["In our tests, without D3, r²SCAN made most magnetic metals' net moments too large, a few by over half. A weak moment can be several times too large, and even a large one may not be real."], "caution": "Some of these results are doubtful; see the notes after them.", "values": {"magnetic order": "antiferromagnetic", "net spin moment": 0.0, "spin moment of Ta": 0.01, "spin moment of Mn": 2.64}, "vCPU_hours": 9.8, "longest_run": "Our DFT code, r²SCAN+D3 single point (24 atoms, 120 k-points, spin-polarised, light settings): 6.3 min on 16 vCPUs (Intel Xeon)"}, {"method": "r²SCAN+D4", "program": "our DFT code", "qualified_as": {"net spin moment": "in its own antiferromagnetic order"}, "notes": ["In our tests, without D4, r²SCAN made most magnetic metals' net moments too large, a few by over half. A weak moment can be several times too large, and even a large one may not be real."], "caution": "Some of these results are doubtful; see the notes after them.", "values": {"magnetic order": "antiferromagnetic", "net spin moment": 0.0, "spin moment of Ta": 0.01, "spin moment of Mn": 2.71}, "vCPU_hours": 7.4, "longest_run": "Our DFT code, r²SCAN+D4 single point (12 atoms, 245 k-points, spin-polarised, light settings): 2.0 min on 16 vCPUs (Intel Xeon)"}, {"method": "r²SCAN+rVV10", "program": "our DFT code", "qualified_as": {"net spin moment": "in its own antiferromagnetic order"}, "notes": ["In our tests, without rVV10, r²SCAN made most magnetic metals' net moments too large, a few by over half. A weak moment can be several times too large, and even a large one may not be real."], "values": {"magnetic order": "antiferromagnetic", "net spin moment": 0.0, "spin moment of Ta": 0.01, "spin moment of Mn": 2.65}, "vCPU_hours": 10, "longest_run": "Our DFT code, r²SCAN+rVV10 single point (24 atoms, 120 k-points, spin-polarised, light settings): 9.3 min on 16 vCPUs (Intel Xeon)"}, {"method": "SCAN", "program": "VASP 6.6.1", "qualified_as": {"net spin moment": "in its own antiferromagnetic order"}, "values": {"magnetic order": "antiferromagnetic", "net spin moment": 0.0, "spin moment of Ta": 0.01, "spin moment of Mn": 2.53}}], "hybrid functionals": [{"method": "B3LYP", "program": "our DFT code", "qualified_as": {"net spin moment": "in its own antiferromagnetic order"}, "notes": ["In a magnetic alloy or element, B3LYP has several states of the d orbitals, and one of lower symmetry may lie below this one. In our tests in HSE06 one did in four of eight such metals, by 0.04 to 0.21 eV per atom. Opposed spins can themselves lower the symmetry and reach such a state, so the difference between the two orders may be off by as much."], "values": {"magnetic order": "antiferromagnetic", "net spin moment": 0.0, "spin moment of Ta": 0.06, "spin moment of Mn": 3.62}, "vCPU_hours": 111, "longest_run": "Our DFT code, B3LYP relaxation (24 atoms, 54 k-points, spin-polarised, 7 steps): 93 min on 32 vCPUs (AMD EPYC)"}, {"method": "HSE06", "program": "our DFT code", "qualified_as": {"net spin moment": "in its own antiferromagnetic order"}, "notes": ["In a magnetic alloy or element, HSE06 has several states of the d orbitals, and one of lower symmetry may lie below this one. In our tests in HSE06 one did in four of eight such metals, by 0.04 to 0.21 eV per atom. Opposed spins can themselves lower the symmetry and reach such a state, so the difference between the two orders may be off by as much."], "values": {"magnetic order": "antiferromagnetic", "net spin moment": 0.0, "spin moment of Ta": 0.15, "spin moment of Mn": 3.88}, "vCPU_hours": 69, "longest_run": "Our DFT code, HSE06 relaxation (24 atoms, 54 k-points, spin-polarised, 6 steps): 57 min on 32 vCPUs (AMD EPYC)"}, {"method": "HSE06+D3", "program": "our DFT code", "qualified_as": {"magnetic order": "its energy against the other sort of order wasn't established", "net spin moment": "in its own antiferromagnetic order"}, "values": {"magnetic order": "antiferromagnetic", "net spin moment": 0.0, "spin moment of Ta": 0.12, "spin moment of Mn": 3.74}, "vCPU_hours": 53, "longest_run": "Our DFT code, HSE06+D3 relaxation (24 atoms, 54 k-points, spin-polarised, 6 steps): 37 min on 32 vCPUs (AMD EPYC)"}, {"method": "HSEsol", "program": "our DFT code", "qualified_as": {"magnetic order": "its energy against the other sort of order wasn't established", "net spin moment": "in its own antiferromagnetic order"}, "values": {"magnetic order": "antiferromagnetic", "net spin moment": 0.0, "spin moment of Ta": 0.11, "spin moment of Mn": 3.73}, "vCPU_hours": 47, "longest_run": "Our DFT code, HSEsol relaxation (24 atoms, 54 k-points, spin-polarised, 6 steps): 35 min on 32 vCPUs (AMD EPYC)"}, {"method": "PBE0", "program": "our DFT code", "qualified_as": {"net spin moment": "in its own antiferromagnetic order"}, "notes": ["In a magnetic alloy or element, PBE0 has several states of the d orbitals, and one of lower symmetry may lie below this one. In our tests in HSE06 one did in four of eight such metals, by 0.04 to 0.21 eV per atom. Opposed spins can themselves lower the symmetry and reach such a state, so the difference between the two orders may be off by as much."], "values": {"magnetic order": "antiferromagnetic", "net spin moment": 0.0, "spin moment of Ta": 0.19, "spin moment of Mn": 3.89}, "vCPU_hours": 111, "longest_run": "Our DFT code, PBE0 relaxation (24 atoms, 54 k-points, spin-polarised, 6 steps): 84 min on 32 vCPUs (Intel Xeon)"}, {"method": "r²SCAN0", "program": "our DFT code", "qualified_as": {"magnetic order": "its energy against the other sort of order wasn't established", "net spin moment": "in its own antiferromagnetic order"}, "values": {"magnetic order": "antiferromagnetic", "net spin moment": 0.0, "spin moment of Ta": 0.46, "spin moment of Mn": 4.16}, "vCPU_hours": 115, "longest_run": "Our DFT code, r²SCAN0 relaxation (24 atoms, 54 k-points, spin-polarised, 9 steps): 1.7 h on 32 vCPUs (Intel Xeon)"}, {"method": "r²SCANh", "program": "our DFT code", "qualified_as": {"net spin moment": "in its own antiferromagnetic order"}, "notes": ["In a magnetic alloy or element, r²SCANh has several states of the d orbitals, and one of lower symmetry may lie below this one. In our tests in HSE06 one did in four of eight such metals, by 0.04 to 0.21 eV per atom. Opposed spins can themselves lower the symmetry and reach such a state, so the difference between the two orders may be off by as much."], "values": {"magnetic order": "antiferromagnetic", "net spin moment": 0.0, "spin moment of Ta": 0.07, "spin moment of Mn": 3.56}, "vCPU_hours": 46, "longest_run": "Our DFT code, r²SCANh relaxation (24 atoms, 54 k-points, spin-polarised, 5 steps): 39 min on 32 vCPUs (AMD EPYC)"}]}, "without_a_value": [{"methods": ["LAK in VASP", "r²SCAN in ABINIT", "MS2 in VASP"], "why": "It gave no result. The electrons did not reach self-consistency."}, {"methods": ["PBE+U in our DFT code"], "why": "Our set-up doesn't run it: PBE+U's Hubbard U and elements' energies were fitted to oxides, and don't hold in an alloy."}, {"methods": ["r²SCAN-L in VASP"], "why": "Our set-up doesn't run it."}], "notes_on_the_results": {"notes_on_several_methods": [{"methods": ["RPBE", "OFR2", "revTPSS", "r²SCAN", "r²SCAN+D3", "r²SCAN+D4"], "note": "By our own fit to the orders' energies, the couplings compete. So a non-collinear order, which this search leaves out, may be lower."}, {"methods": ["B3LYP", "HSE06", "HSE06+D3", "HSEsol", "PBE0", "r²SCAN0", "r²SCANh"], "note": "Its relaxed structure has space group Cmcm."}]}}